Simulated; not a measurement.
{"formula": "Cs2NpBr4F2", "space_group": "C2/m", "property": "refractive index and optical absorption", "method": {"name": "r²SCAN+rVV10 by independent particles, moved to HSE06's gap, without excitons, local fields, phonons or spin–orbit coupling", "program": "dft", "known_error": "We have no test on magnets, and in our tests on 54 other crystals with direct gaps over 1.2 eV, it missed the refractive index measured below the gap by 3% on average."}, "notes": ["In a magnet one shift for all transitions is crude, and those within an ion's own shell, which colour many such crystals, are missing. With Np, spin–orbit coupling could lower the edge by anything from almost nothing to about 1.2 eV, and no value from this spectrum is corrected for that. If p, d or f levels of Np form a band edge, spin–orbit coupling mixes them, which can brighten a weak or forbidden transition, though not one that parity forbids, and can shrink the spread between polarisations. r²SCAN+rVV10 misplaces the f levels of Np, so the transitions from or to them are unreliable.", "Spin–orbit coupling, which is left out, splits a partly filled f shell, and may change the gap and this spectrum markedly.", "The onsets share the error of HSE06's gap. We have no test on such magnets, and in our tests on four magnetic dioxides of actinides HSE06 missed the measured gap by 0.3 eV on average.", "Coordinates of k are in the reciprocal axes of the conventional cell.", "The remaining notes are on the crystal's structure and ground state.", "A partly filled 5f shell has several states in r²SCAN, and a calculation can end in one that is up to 0.1 eV per atom above the lowest, with another gap and another ranking of the magnetic orders.", "The ground state's moments on neptunium are the spins alone, without the orbital moments that spin–orbit coupling brings. The real moments on neptunium, and their order, may be quite different, or they may vanish.", "r²SCAN puts the filled 5f levels of neptunium too high and the empty ones too low, so the real gap may be much wider than r²SCAN's, as it was by 1.5 to 2 eV in our tests of three dioxides.", "With spin–orbit coupling a gap in r²SCAN+rVV10 is usually too narrow, so it needn't be nearer the real one than the gap without.", "r²SCAN+rVV10 can choose the wrong magnetic order, or give one to a crystal that really has none."], "caution": "Some of these results are doubtful; see the notes after them.", "structure": {"cell": {"a": 12.286, "b": 7.949, "c": 6.092, "beta": 102.36}, "sites": [["Cs", "4i", 0.3315, 0, 0.6717], ["Np", "2a", 0, 0, 0], ["Br", "8j", 0.1017, 0.2543, 0.7958], ["F", "4i", 0.1373, 0, 0.2698]], "relaxed_in": "r²SCAN+rVV10", "starting_structure": "a calculated one from the Alexandria database"}, "values": {"refractive_index_at_long_wavelengths": 1.73, "electronic_permittivity": 2.98, "refractive_index_at_589_nm": 1.76, "refractive_index_at_589_nm_by_polarisation": {"at 50° from c": 1.68, "at 38° from a": 1.79, "along b": 1.8}, "birefringence_at_long_wavelengths": 0.106, "birefringence_at_589_nm": 0.122, "abbe_number": 34, "onset_of_direct_absorption_at_1_per_μm_eV": 3.33, "onset_above_band_gap_eV": 0.16, "onset_of_direct_absorption_at_10_per_μm_eV": 5.62, "direct_absorption_at_589_nm_per_μm": 0, "efficiency_of_an_ideal_solar_cell_0.5_μm_thick_by_direct_absorption_percent": 0.5}, "ground_state": {"method": "r²SCAN+rVV10", "program": "dft", "energy_above_hull_meV_per_atom": 41, "magnetic_order": "ferromagnetic", "kind_of_order_is_decided_in_this_method": false}, "notes_on_the_results": {"notes": ["Every transition is moved up by 1.47 eV, which makes the least direct gap 3.26 eV, as in HSE06. The band gap in HSE06 is 3.18 eV, and without phonons nothing is absorbed between the two.", "The transition across r²SCAN+rVV10's least direct gap, at the zone-boundary point k = (0.5, 0.5, −0.5), is forbidden or nearly so: its Kane energy 2|p|²/m is under 0.01 eV. The first transition at that point whose mean Kane energy is 1 eV or more lies 2.84 eV higher.", "Some polarisation reaches 1 per μm at 3.31 eV, but from 3.42 to 4.16 eV none does, and only at 4.71 eV do they all. The first polarisation lies along b and the last at 47° from a, 90° apart. In between, the strongest absorption falls back to 0.01 per μm, at 3.74 eV.", "Up to 10 eV, the mean ε₂, smoothed by 0.1 eV, has peaks of 1.8 at 6.0 eV, 2.0 at 7.1 eV and 4.8 at 9.9 eV.", "Sunlight (AM1.5G) offers 1.1 mA/cm² above the band gap of 3.18 eV, of which a film 500 nm thick on a mirror, with no reflection at its front, absorbs 0.2 by direct transitions. With only the radiative loss of a perfect absorber with that gap, a film's efficiency would be 0.5%.", "A weaker band lies below the main absorption, and the onset at 1 per μm may be either's.", "The remaining notes are on the crystal's structure and ground state.", "The magnetic order is undecided, since the lowest states are too close to rank with confidence.", "The magnetic order is in doubt, since the runs that ranked the orders may have filled the orbitals differently."]}, "run_times": {"this_property": ["HSE06 single point with band energies, 2 runs (9 atoms, 36 k-points, bands at 5 k-points, spin-polarised): 2.1 to 2.8 min each on 16 vCPUs (Intel Xeon).", "PBEsol+U single point, 2 runs (9 atoms, 9 k-points, spin-polarised): 6 to 12 s each on 4 vCPUs (Intel Xeon).", "PBEsol+U search for the lowest filling of the orbitals (9 atoms, 9 k-points, spin-polarised, light settings): 45 s on 4 vCPUs (Intel Xeon).", "r²SCAN+rVV10 single point with independent-particle optics, 2 runs (9 atoms, 126 k-points, spin-polarised): 34 s (1 k-point for the optics, 31 empty bands) and 5.2 min (63 empty bands, k·p interpolation between the k-points) on 16 vCPUs (Intel Xeon).", "Together these used 2.9 vCPU-hours."]}}